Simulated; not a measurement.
{"formula": "Sr2PdPt3Zn4", "space_group": "P-4m2", "property": "Bader charges", "method": {"name": "r²SCAN, with Bader's analysis of the density", "program": "our DFT code", "known_error": "In our tests on over 100 crystals, our DFT code's and VASP's mean charges of an element differed by 0.01 e in the median, and by about 0.3 e at most, in perchlorates, where our DFT code's match a calculation with all the electrons."}, "notes": ["Sites are numbered by element in the order of the structure's list, and are given only where an element's atoms differ by 0.05 e or more.", "A Bader charge is not an oxidation state: in a salt it's usually smaller, and in an alloy it also counts how the atoms share the space.", "Our own script averages the atoms' charges, and gives any maximum of the density on a bond between two like atoms of a non-metal or metalloid to those atoms.", "Electrons between the atoms, as in an electride, count as an atom's unless the density has a maximum there.", "The values leave out spin–orbit coupling."], "structure": {"cell": {"a": 4.305, "c": 10.487}, "sites": [["Sr", "2g", 0, 0.5, 0.2463], ["Pd", "1a", 0, 0, 0], ["Pt", "1b", 0.5, 0.5, 0], ["Pt", "2g", 0, 0.5, 0.6316], ["Zn", "1c", 0.5, 0.5, 0.5], ["Zn", "1d", 0, 0, 0.5], ["Zn", "2g", 0, 0.5, 0.8715]], "relaxed_in": "r²SCAN", "starting_structure": "a calculated one from the Alexandria database"}, "values": {"mean_charges_e": {"Sr": 1.44, "Pd": -0.52, "Pt": -1.21, "Zn": 0.32}, "charges_of_unlike_sites_e": {"Pt1": -0.99, "Pt2": -1.32, "Zn1": 0.37, "Zn2": 0.36, "Zn3": 0.27}, "mean_basin_volumes_Å3": {"Sr": 18.0, "Pd": 20.8, "Pt": 26.7, "Zn": 14.4}}, "ground_state": {"method": "r²SCAN", "program": "our DFT code", "energy_above_hull_meV_per_atom": 0, "magnetic_order": "none"}, "run_times": {"this_property": ["Our DFT code, r²SCAN single point with Bader charges (10 atoms, 432 k-points): 41 s on 4 vCPUs (AMD EPYC)."]}}